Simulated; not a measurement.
{"formula": "Cu2ZrTeSeS", "space_group": "C2/m", "property": "Bader charges", "method": {"name": "r²SCAN, with Bader's analysis of the density", "program": "our DFT code", "known_error": "In our tests on over 100 crystals, our DFT code's and VASP's mean charges of an element differed by 0.01 e in the median, and by about 0.3 e at most, in perchlorates, where our DFT code's match a calculation with all the electrons."}, "notes": ["A Bader charge is not an oxidation state: in a salt it's usually smaller, and in an alloy it also counts how the atoms share the space.", "Our own script averages the atoms' charges, and gives any maximum of the density on a bond between two like atoms of a non-metal or metalloid to those atoms.", "The values leave out spin–orbit coupling.", "The remaining notes are on the crystal's structure and ground state.", "r²SCAN puts Cu's and Ag's filled d levels too high, so such a compound's gap is typically 0.6 to 1.1 eV too narrow, and can close."], "structure": {"cell": {"a": 19.241, "b": 3.913, "c": 6.917, "beta": 96.8}, "sites": [["Cu", "4i", 0.0418, 0, 0.1625], ["Cu", "4i", 0.2861, 0, 0.5693], ["Zr", "4i", 0.3543, 0, 0.9557], ["Te", "4i", 0.4197, 0, 0.6145], ["Se", "4i", 0.2467, 0, 0.2179], ["S", "4i", 0.0841, 0, 0.8671]], "relaxed_in": "r²SCAN", "starting_structure": "a calculated one from the Open Quantum Materials Database"}, "values": {"mean_charges_e": {"Cu": 0.26, "Zr": 1.94, "Te": -0.45, "Se": -0.97, "S": -1.04}, "mean_basin_volumes_Å3": {"Cu": 14.1, "Zr": 13.9, "Te": 33.9, "Se": 27.1, "S": 26.3}}, "ground_state": {"method": "r²SCAN", "program": "our DFT code", "energy_above_hull_meV_per_atom": 45, "magnetic_order": "none"}, "run_times": {"this_property": ["Our DFT code, r²SCAN single point with Bader charges (12 atoms, 160 k-points): 76 s on 4 vCPUs (Intel Xeon)."]}}